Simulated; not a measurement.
{"formula": "Ba4SrPt", "space_group": "Cmcm", "property": "electric field gradients and quadrupole couplings", "method": {"name": "r²SCAN", "program": "dft", "known_error": "These runs use the DFT code's usual PAW data, as the ground state did."}, "notes": ["The gradients are for atoms at rest. Vzz is the tensor's principal value of largest size. A coupling is the size of eQVzz/h, for the isotope's tabulated quadrupole moment Q (Stone, IAEA, INDC(NDS)-0833, 2021). A site's number counts its element's sites in the structure's order.", "Spin–orbit coupling is left out, which can move the gradients at and beside Pt. In our tests it moved some heavy elements' by next to nothing, and Bi's in Bi₂Se₃ by over half.", "We haven't compared a gradient at Pt with measurement, so the known error doesn't cover it.", "The gradients are those of the magnetic state, whose order, uneven filling of the orbitals or slight distortion can give a site a gradient or an asymmetry that the structure's symmetry forbids. Where it makes a site's atoms differ, the largest is given. An NQR line leaves out the hyperfine field of that order, which would split it.", "The remaining notes are on the crystal's structure and ground state.", "r²SCAN can give a metal moments that are too large, or that the real one lacks, and can choose the wrong order."], "caution": "Some of these results are doubtful; see the notes after them.", "values": {"sites": {"Ba1": {"Vzz_1e21_V_per_m2": -7.57, "asymmetry": 0.11, "isotope": "137Ba", "quadrupole_coupling_size_MHz": 43.2, "highest_NQR_line_MHz": 21.6}, "Ba2": {"Vzz_1e21_V_per_m2": -8.12, "asymmetry": 0.01, "isotope": "137Ba", "quadrupole_coupling_size_MHz": 46.4, "highest_NQR_line_MHz": 23.2}, "Ba3": {"Vzz_1e21_V_per_m2": -5.27, "asymmetry": 0.9, "isotope": "137Ba", "quadrupole_coupling_size_MHz": 30.1, "highest_NQR_line_MHz": 16.9}, "Sr": {"Vzz_1e21_V_per_m2": -0.55, "asymmetry": 0.38, "isotope": "87Sr", "quadrupole_coupling_size_MHz": 4.07, "highest_NQR_line_MHz": 0.67}, "Pt": {"Vzz_1e21_V_per_m2": -6.2, "asymmetry": 0.07, "Vzz_axis": "along a (towards a neighbouring Ba)"}}}, "structure": {"cell": {"a": 6.557, "b": 22.405, "c": 8.961}, "sites": [["Ba", "4a", 0, 0, 0], ["Ba", "4c", 0, 0.3992, 0.25], ["Ba", "8f", 0, 0.1941, 0.5087], ["Sr", "4c", 0, 0.6121, 0.25], ["Pt", "4c", 0, 0.9023, 0.25]], "relaxed_in": "r²SCAN", "starting_structure": "a calculated one from the Alexandria database"}, "ground_state": {"method": "r²SCAN", "program": "dft", "energy_above_hull_meV_per_atom": null, "magnetic_order": "ferromagnetic", "kind_of_order_is_decided_in_this_method": false}, "notes_on_the_results": {"notes": ["The gradient at Pt is what is left of large parts that cancel.", "At Ba1, Ba2, Ba3 and Sr, a coarser mesh of k-points may change the gradient by up to a quarter, or by 0.04 × 10²¹ V/m² where it is small.", "Where the asymmetry is near 1, Vzz's sign and axis say little.", "The remaining notes are on the crystal's structure and ground state.", "The magnetic order is undecided, since no order with opposed spins was tried.", "We don't give the energy above the hull, which is in doubt."]}, "run_times": {"this_property": ["r²SCAN single point with electric field gradients (12 atoms, 320 k-points, spin-polarised): 2.7 min on 16 vCPUs (Intel Xeon).", "r²SCAN single point with electric field gradients on a coarser k-mesh as a check (12 atoms, 160 k-points, spin-polarised): 11 min on 4 vCPUs (Intel Xeon).", "Together these used 88 vCPU-minutes."]}}